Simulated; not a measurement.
{"formula": "K6Br5", "space_group": "C2/m", "property": "relaxed structure and formation energy", "method": {"name": "r²SCAN+rVV10", "program": "dft"}, "notes": ["A learned potential took the relaxation's first steps, and DFT finished it. No distortion of lower symmetry was looked for, except any that an order of spins or orbitals brings, so the crystal may be unstable against one.", "A label such as K1 counts that element's sites, in the structure's order.", "The formation energy is relative to bcc K and solid Br₂.", "Our list of phases has no other structure of this formula, so none was compared.", "Its gap is called direct or indirect in the zone of the magnetic cell, which is twice as large as the crystal's primitive cell and folds its bands.", "r²SCAN+rVV10 can choose the wrong magnetic order, or give one to a crystal that really has none."], "structure": {"cell": {"a": 8.026, "b": 13.897, "c": 8.026, "beta": 109.5}, "sites": [["K", "4i", 0.2515, 0, 0.7501], ["K", "8j", 0.2514, 0.1658, 0.2514], ["Br", "2a", 0, 0, 0], ["Br", "4g", 0, 0.332, 0], ["Br", "4h", 0, 0.1664, 0.5]], "relaxed_in": "r²SCAN+rVV10", "before_relaxation": {"source": "a calculated one from the Alexandria database", "space_group": "C2/m", "cell": {"a": 8.217, "b": 14.25, "c": 8.216, "beta": 109.41}, "sites": [["K", "4i", 0.248, 0, 0.7513], ["K", "8j", 0.2483, 0.1679, 0.2487], ["Br", "2a", 0, 0, 0], ["Br", "4g", 0, 0.3342, 0], ["Br", "4h", 0, 0.1669, 0.5]]}}, "values": {"formation_energy_eV_per_atom": -1.764, "energy_above_hull_meV_per_atom": 36, "cohesive_energy_eV_per_atom": 2.94, "band_gap_eV": 0.64, "gap_is_direct": false, "least_direct_gap_eV": 0.85, "density_g_per_cm3": 2.5, "volume_Å3_per_atom": 38.36, "magnetic_order": "antiferromagnetic", "kind_of_order_is_decided_in_this_method": true, "net_moment_μB_per_formula_unit": 0.0, "dimensions_of_bonding": 3, "is_polar": false, "nearest_neighbours_Å": {"K–Br": 3.28}, "neighbours": {"K1": "5 Br (4 at 3.28 and 1 at 3.29 Å) [KBr₅ square pyramid]", "K2": "5 Br at 3.28 Å [KBr₅ square pyramid]", "Br1": "6 K (4 at 3.28 and 2 at 3.29 Å)", "Br2": "6 K at 3.28 Å", "Br3": "6 K at 3.28 Å"}, "lowest_mixture_of_other_formulas": [{"formula": "KBr", "space_group": "Fm-3m", "share_of_atoms": 0.909, "formation_energy_eV_per_atom": -1.979, "structure_is_from": "the Materials Project"}, {"formula": "K", "share_of_atoms": 0.091}], "energy_above_that_mixture_meV_per_atom": 36}, "notes_on_the_results": {"notes": ["The hull is built from a list of measured and predicted phases of these elements, in the same method. Most of those were relaxed by a learned potential and then loosely by DFT, which in a few left the potential's cell as it was. Unlike the crystal, the competing phases and elements weren't searched for opposed orders of spins that no one atom holds, which could lower some of them.", "Each spin is spread over several atoms or lies between them. The spin density's absolute value adds up to 0.92 μB per formula unit, and the moments within atomic spheres, without their signs, to 0.10. The state that counts as parallel spins has a net moment of 1.00 μB per formula unit."], "on_the_method": {"known_error": "On compounds with a large volume per atom in our tests, it missed measured formation enthalpies by 0.06 eV per atom and volumes by 1.7% on average. Its competing phases and elements may have used any of our builds. Put on one zero, their energies agreed within 0.13 meV per atom in nine of ten, but about one magnetic run in fifty ended in another state."}}, "run_times": {"relaxation_and_ground_state": ["The learned potential PET-MAD, first guess at the structure, which DFT may not use (11 atoms): 9 s on 4 vCPUs (Intel Xeon).", "r²SCAN+rVV10 single point, 20 runs: from 7 s (11 atoms, 60 k-points, light settings) to 58 s (22 atoms, 20 k-points, spin-polarised, light settings) on 4 vCPUs, summing to 9.6 min.", "r²SCAN+rVV10 single point, 6 runs (22 atoms, 108 k-points, spin-polarised): 43 s to 2.5 min each on 16 vCPUs (Intel Xeon), summing to 11 min.", "r²SCAN+rVV10 relaxation, 3 runs: from 9 s (11 atoms, 6×6×6 k-mesh, 2 steps) to 37 s (22 atoms, 108 k-points, spin-polarised, 2 steps) on 16 vCPUs, summing to 66 s.", "r²SCAN+rVV10 relaxation, 2 runs (11 atoms): 3 s (6×6×6 k-mesh, spin-polarised, 2 steps) and 4 s (96 k-points, 5 steps) on one H100 GPU.", "r²SCAN+rVV10 single point, 6 runs (spin-polarised, light settings): from 5 s (11 atoms, 4×4×4 k-mesh) to 26 s (11 atoms, 60 k-points) on 16 vCPUs (Intel Xeon), summing to 94 s.", "r²SCAN+rVV10 relaxation (11 atoms, 6×6×6 k-mesh, 4 steps): 22 s on 16 vCPUs (Intel Xeon).", "r²SCAN+rVV10 single point with band energies, 3 runs (22 atoms, 108 k-points, spin-polarised): from 52 s (bands at 11 k-points) to 1.8 min (bands at 39 k-points) on 16 vCPUs (Intel Xeon), summing to 3.6 min.", "Together these used 5.3 vCPU-hours and 7 s of an H100."]}}